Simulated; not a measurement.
{"formula": "Au8InSb4", "space_group": "P-1", "property": "orbital make-up of the electronic states", "method": {"name": "r²SCAN, with Löwdin's projections of the states", "program": "our DFT code", "known_error": "In our tests on 61 crystals, our DFT code and VASP agreed within 0.05 eV on a centre and 1 point on a share nine times in ten, but another choice of orbitals often changes a share by 10 to 60% of itself, and typically moves a centre by 0.1 eV, or by 0.3 for an early metal's d and 0.7 for a metal's p."}, "notes": ["Our DFT code projects the states on free atoms' orbitals, made orthogonal by Löwdin's method, and our own script averages over energy, so counts and shares are approximate.", "A shell's centre is the mean energy of the middle 80% of its filled states, over all its element's atoms, and its marks are the means around their 10% and 90% points. Its count includes its share of the bonds, so a formally empty shell has one too.", "Energies are from the Fermi level, and states are counted down to −12 eV, or −17 for In 5s, In 5p, Sb 5s and Sb 5p. A shell may have gaps between its marks, so its centre is a mean and needn't be a level. Weight in a distant band can pull a mark far out, and the centre too.", "Densities of states are of both spins, and are converged to about 5%, except beside narrow peaks and in dips. Those at the Fermi level are averaged over about 0.1 eV, so beside a steep edge they take in its tail.", "The rest of the states lies in shells that aren't named, such as most elements' outer s, or in no orbital, as between the atoms. Most metals' empty p shells aren't projected on, so their neighbours' counts and shares take in part of that weight.", "These states are calculated without spin–orbit coupling, which would split Au 5d, In 5p and Sb 5p."], "values": {"filled_shells": {"Au 5d": {"electrons_per_atom": 9.7, "centre_eV": -4.53, "lower_mark_eV": -6.1, "upper_mark_eV": -2.9}, "In 5s": {"electrons_per_atom": 1.5, "centre_eV": -5.24, "lower_mark_eV": -8.1, "upper_mark_eV": -1.0}, "In 5p": {"electrons_per_atom": 2.0, "centre_eV": -3.96, "lower_mark_eV": null, "upper_mark_eV": -0.5}, "Sb 5s": {"electrons_per_atom": 1.8, "centre_eV": -9.31, "lower_mark_eV": -11.3, "upper_mark_eV": -2.8}, "Sb 5p": {"electrons_per_atom": 3.4, "centre_eV": -3.42, "lower_mark_eV": -6.7, "upper_mark_eV": -0.5}}, "states_at_the_fermi_level_per_eV_per_atom": 0.36, "mean_states_per_eV_per_atom_in_ranges_from_the_fermi_level": {"−1.5 to 0 eV": 0.42, "−0.3 to 0 eV": 0.36, "0 to 0.3 eV": 0.34, "0 to 1.5 eV": 0.33}, "shares_at_the_fermi_level_percent": {"Sb 5p": 51, "Au 5d": 18, "In 5p": 8, "Sb 5s": 4, "In 5s": 2, "the rest": 19}, "states_at_the_fermi_level_per_eV_per_atom_of_its_element": {"Au 5d": 0.11, "In 5s": 0.073, "In 5p": 0.36, "Sb 5s": 0.043, "Sb 5p": 0.6}}, "structure": {"cell": {"a": 6.7, "b": 6.927, "c": 7.812, "alpha": 78.6, "beta": 66.29, "gamma": 61.12}, "sites": [["Au", "2i", 0.1663, 0.2303, 0.651], ["Au", "2i", 0.3684, 0.7695, 0.6564], ["Au", "2i", 0.3823, 0.0078, 0.2995], ["Au", "2i", 0.4764, 0.7341, 0.9912], ["In", "1a", 0, 0, 0], ["Sb", "2i", 0.0171, 0.3825, 0.178], ["Sb", "2i", 0.2794, 0.6577, 0.3593]], "relaxed_in": "r²SCAN", "starting_structure": "a calculated one from the Alexandria database"}, "ground_state": {"method": "r²SCAN", "program": "our DFT code", "energy_above_hull_meV_per_atom": 59, "magnetic_order": "none"}, "notes_on_the_results": {"notes": ["Part of In 5p lies far down, among the s bands, which pull its lower mark down to −8.6 eV, so that isn't given as a value.", "Within 1.5 eV of the Fermi level the density of states, per eV and atom and averaged over about 0.1 eV, is highest (0.48) at the lower end of that range. Within 1.5 eV of the Fermi level it is lowest (0.27) at +0.45 eV."]}, "run_times": {"this_property": ["Our DFT code, r²SCAN single point with density of states (13 atoms, 210 k-points, 1,188-point k-mesh for the density of states): 1.7 min on 16 vCPUs (Intel Xeon)."]}}